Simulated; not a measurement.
{"formula": "Ga2TeS2", "space_group": "I4_1md", "property": "point defect", "of": {"defect": "Te vacancy"}, "method": {"name": "DD-RSH-CAM supercell at one k-point, with the atoms held where r²SCAN+rVV10 left them after a search in PBEsol, and corrected for its size", "program": "VASP 6.6.1, with our DFT code for the band gap and the permittivities, and pydefect 0.10.1 for the correction", "known_error": "Seven anion vacancies' levels were 0.2 eV from measured ones on average."}, "notes": ["Charges from +2 to −2 were calculated, in a supercell of 50 atoms whose images lie 10.1 Å apart. There, at one mean-value k-point, away from Γ, VASP relaxed 13 defect structures with PBEsol, and then, with r²SCAN+rVV10, the best at each charge that the defect held. A relaxation stops, often at its first step in the second functional, once it is predicted to gain under 4 meV more in the first or 8 meV in the second, and that gain is counted. One that runs out of steps may have up to 50 meV left. The size correction (after Kumagai and Oba) uses a static permittivity of 7.4 to 9.1 by axis.", "The remaining notes are on the crystal's structure and ground state.", "The gap in r²SCAN+rVV10 is typically 20 to 30% too narrow, by our tests.", "With spin–orbit coupling a gap in r²SCAN+rVV10 is usually too narrow, so it needn't be nearer the real one than the gap without."], "caution": "Some of these results are doubtful; see the notes after them.", "values": {"host_band_gap_eV": 3.48, "stable_charges": [2, 0, -1, -2], "further_charges_may_be_stable": true, "transition_levels": [{"charges": "+2/0", "above_valence_band_eV": 0.58, "below_conduction_band_eV": 2.91}, {"charges": "0/-1", "above_valence_band_eV": 2.15, "below_conduction_band_eV": 1.33}, {"charges": "-1/-2", "above_valence_band_eV": 2.44, "below_conduction_band_eV": 1.04}]}, "structure": {"cell": {"a": 7.079, "c": 10.117}, "sites": [["Ga", "8b", 0, 0.2222, 0], ["Te", "4a", 0, 0, 0.5883], ["S", "8b", 0, 0.2579, 0.2248]], "relaxed_in": "r²SCAN+rVV10", "starting_structure": "a calculated one from the Materials Project"}, "ground_state": {"method": "r²SCAN+rVV10", "program": "our DFT code", "energy_above_hull_meV_per_atom": 0, "magnetic_order": "none"}, "notes_on_the_results": {"notes": ["VASP then ran DD-RSH-CAM on five of the defect's structures and on the perfect cell, with the atoms held. Those are the states that were stable in r²SCAN or might become so, and the hybrid hasn't tested any other charge. The valence-band top is the perfect cell's highest level, moved by r²SCAN's step from its k-point to the true top, and the gap of 3.5 eV is DD-RSH-CAM's by our DFT code. These values leave out spin–orbit coupling, which narrows the ground state's gap by 0.12 eV. DD-RSH-CAM's share of exact exchange falls from 100% at short range to 17% at long range, which is the inverse of the crystal's electronic permittivity, and is half way between at 0.4 Å.", "As the Fermi level rises through the gap, the defect's charge goes from +2 to 0, then −1, then −2. (+2/0) lies 0.58 eV above the valence-band top and 2.91 eV below the conduction-band bottom. It takes more than one electron at once (negative U), and there the charge +1 lies 0.29 eV higher. (0/−1) lies 2.15 eV above the valence-band top and 1.33 eV below the conduction-band bottom. (−1/−2) lies 2.44 eV above the valence-band top and 1.04 eV below the conduction-band bottom.", "Counting from the valence-band top, the study from r²SCAN+rVV10's energies, in HSE06's gap of 3.0 eV, has (+2/0) at 0.26 eV; (0/−1) at 1.71 eV; (−1/−2) at 2.11 eV. That puts (+2/0) 2.76 eV, (0/−1) 1.31 eV and (−1/−2) 0.90 eV below HSE06's conduction-band bottom.", "At a charge of +2, its 2 nearest Ga (at first 2.56 Å away) move about 0.9 Å outwards. At a charge of 0, its 2 nearest Ga (at first 2.56 Å away) move about 0.4 Å inwards. At a charge of −1, with one unpaired electron and 60% of the atoms' spin on two Ga, its 2 nearest Ga (at first 2.56 Å away) move about 0.4 Å inwards. At a charge of −2, its 2 nearest Ga (at first 2.56 Å away) move about 0.5 Å inwards.", "The study in r²SCAN has these doubts, which the hybrid hasn't tested. With the Fermi level at the valence-band top, S on Te's site and a distant vacancy of S together cost 0.6 eV less, so there this vacancy may turn into such a pair."]}, "run_times": {"this_property": ["Our DFT code, r²SCAN DFPT permittivity and Born charges with their ground state (10 atoms, 75 k-points, further k-points of its own for the field's response): 14 s on 16 vCPUs (AMD EPYC).", "Our DFT code, RPA@r²SCAN dielectric matrix at one q-point with its ground state (10 atoms, 4 k-points, 1,058 empty bands, 150 eV screening cutoff): 38 s on 16 vCPUs (AMD EPYC).", "Our DFT code, DD-RSH-CAM single point (10 atoms, 75 k-points): 79 s on 16 vCPUs (AMD EPYC).", "Our DFT code, DD-RSH-CAM's screened stand-in single point with band energies (10 atoms, 75 k-points, bands at 2 k-points): 1.7 min on 16 vCPUs (AMD EPYC).", "Our DFT code, r²SCAN single point, 2 runs (10 atoms): 7 s (75 k-points) and 13 s (144 k-points) on 4 vCPUs.", "Our DFT code, r²SCAN single point with band energies, 3 runs (10 atoms, 75 k-points): from 12 s (bands at 4 k-points) to 16 s (bands at 43 k-points) on 4 vCPUs, summing to 42 s.", "Our DFT code, HSE06 single point with band energies (10 atoms, 75 k-points, bands at 2 k-points): 81 s on 16 vCPUs (AMD EPYC).", "Our DFT code, r²SCAN DFPT Γ-point phonons, permittivity and Born charges with their ground state (10 atoms, 75 k-points, further k-points of its own for the field's response): 33 s on 16 vCPUs (AMD EPYC).", "pydefect, finite-size charge corrections, 18 runs: 2 to 5 s each on 4 vCPUs (AMD EPYC), summing to 47 s.", "Its runs, timed or not, include those on the perfect crystal, and the semilocal search for the defect's structures."]}}